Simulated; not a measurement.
{"formula": "C6H8CoO4", "space_group": "P2/c", "property": "electric field gradients and quadrupole couplings", "method": {"name": "r²SCAN+rVV10", "program": "dft", "known_error": "In our tests on 74 crystals, none a known magnet or with a U, 83 quadrupole couplings lay typically 10% from the measured ones, but small ones can be far off, and in four salts with nearly degenerate d orbitals Fe's Mössbauer splittings were mostly 1.6 to 3 times too large."}, "notes": ["The gradients are for atoms at rest. Vzz is the tensor's principal value of largest size. A coupling is the size of eQVzz/h, for the isotope's tabulated quadrupole moment Q (Stone, IAEA, INDC(NDS)-0833, 2021). A site's number counts its element's sites in the structure's order.", "The gradients are those of the magnetic state, whose order, uneven filling of the orbitals or slight distortion can give a site a gradient or an asymmetry that the structure's symmetry forbids. Where it makes a site's atoms differ, the largest is given. An NQR line leaves out the hyperfine field of that order, which would split it.", "Our tests had no ²H. Where water or a CH₃, NH₃ or NH₄ group turns, a measured coupling is an average, and can be far smaller.", "The remaining notes are on the crystal's structure and ground state.", "Without a U, the gap in r²SCAN+rVV10 of a compound with moments on an open d shell can be several times too narrow.", "r²SCAN+rVV10 can choose the wrong magnetic order, or give one to a crystal that really has none."], "caution": "Some of these results are doubtful; see the notes after them.", "structure": {"cell": {"a": 15.863, "b": 4.744, "c": 9.131, "beta": 89.26}, "sites": [["Co", "4g", 0.2442, 0.0373, 0.2944], ["H", "4g", -0.0036, 0.2803, 0.6229], ["H", "4g", 0.0646, 0.2648, 0.4713], ["H", "4g", 0.0625, 0.2452, 0.1911], ["H", "4g", 0.1323, 0.2802, 0.0453], ["H", "4g", 0.3619, 0.446, 0.4059], ["H", "4g", 0.4228, 0.1429, 0.3844], ["H", "4g", 0.442, 0.4189, 0.1289], ["H", "4g", 0.5011, 0.2708, 0.6179], ["C", "4g", 0.0309, 0.4119, 0.544], ["C", "4g", 0.0942, 0.4041, 0.1229], ["C", "4g", 0.1549, 0.4391, 0.7182], ["C", "4g", 0.3359, 0.1269, 0.5603], ["C", "4g", 0.3979, 0.2887, 0.4674], ["C", "4g", 0.4686, 0.4277, 0.5513], ["O", "4g", 0.1451, 0.1766, 0.7354], ["O", "4g", 0.2154, 0.4337, 0.2791], ["O", "4g", 0.2726, 0.0092, 0.5022], ["O", "4g", 0.3465, 0.1099, 0.697]], "relaxed_in": "r²SCAN+rVV10", "starting_structure": "a measured one from the Crystallography Open Database"}, "values": {"sites": {"Co": {"Vzz_1e21_V_per_m2": 3.75, "asymmetry": 0.48, "Vzz_axis": "at 58° to its shortest bond (to O)", "isotope": "59Co", "quadrupole_coupling_size_MHz": 38.1, "highest_NQR_line_MHz": 7.97}, "H1": {"Vzz_1e21_V_per_m2": 2.71, "asymmetry": 0.02, "isotope": "2H", "quadrupole_coupling_size_MHz": 0.187, "highest_NQR_line_MHz": 0.141}, "H2": {"Vzz_1e21_V_per_m2": 2.71, "asymmetry": 0.03, "isotope": "2H", "quadrupole_coupling_size_MHz": 0.188, "highest_NQR_line_MHz": 0.142}, "H3": {"Vzz_1e21_V_per_m2": 2.72, "asymmetry": 0.06, "isotope": "2H", "quadrupole_coupling_size_MHz": 0.188, "highest_NQR_line_MHz": 0.144}, "H4": {"Vzz_1e21_V_per_m2": 2.68, "asymmetry": 0.05, "isotope": "2H", "quadrupole_coupling_size_MHz": 0.185, "highest_NQR_line_MHz": 0.141}, "H5": {"Vzz_1e21_V_per_m2": 2.61, "asymmetry": 0.05, "isotope": "2H", "quadrupole_coupling_size_MHz": 0.18, "highest_NQR_line_MHz": 0.137}, "H6": {"Vzz_1e21_V_per_m2": 2.67, "asymmetry": 0.04, "isotope": "2H", "quadrupole_coupling_size_MHz": 0.185, "highest_NQR_line_MHz": 0.141}, "H7": {"Vzz_1e21_V_per_m2": 2.71, "asymmetry": 0.03, "isotope": "2H", "quadrupole_coupling_size_MHz": 0.187, "highest_NQR_line_MHz": 0.142}, "H8": {"Vzz_1e21_V_per_m2": 2.73, "asymmetry": 0.02, "isotope": "2H", "quadrupole_coupling_size_MHz": 0.189, "highest_NQR_line_MHz": 0.143}, "C1": {"Vzz_1e21_V_per_m2": -0.62, "asymmetry": 0.82}, "C2": {"Vzz_1e21_V_per_m2": 0.84, "asymmetry": 0.17}, "C3": {"Vzz_1e21_V_per_m2": 4.06, "asymmetry": 0.56}, "C4": {"Vzz_1e21_V_per_m2": 4.06, "asymmetry": 0.54}, "C5": {"Vzz_1e21_V_per_m2": 0.77, "asymmetry": 0.22}, "C6": {"Vzz_1e21_V_per_m2": 0.58, "asymmetry": 0.92}, "O1": {"Vzz_1e21_V_per_m2": -10.9, "asymmetry": 0.79, "isotope": "17O", "quadrupole_coupling_size_MHz": 6.77, "highest_NQR_line_MHz": 1.85}, "O2": {"Vzz_1e21_V_per_m2": -10.8, "asymmetry": 0.98, "isotope": "17O", "quadrupole_coupling_size_MHz": 6.69, "highest_NQR_line_MHz": 1.78}, "O3": {"Vzz_1e21_V_per_m2": 10.3, "asymmetry": 0.92, "isotope": "17O", "quadrupole_coupling_size_MHz": 6.36, "highest_NQR_line_MHz": 1.71}, "O4": {"Vzz_1e21_V_per_m2": -10.1, "asymmetry": 0.85, "isotope": "17O", "quadrupole_coupling_size_MHz": 6.22, "highest_NQR_line_MHz": 1.69}}}, "ground_state": {"method": "r²SCAN+rVV10", "program": "dft", "energy_above_hull_meV_per_atom": 112, "magnetic_order": "antiferromagnetic"}, "notes_on_the_results": {"notes": ["By Löwdin's projections, Co's d orbitals hold 7.28 electrons, and dxy + dx²−y² − (dxz + dyz)/2 − dz² is +0.04, with z along the axis of Vzz. These counts move charge from anions to cations, so they compare only between sites with like neighbours, and to about 0.03 electron. A positive imbalance makes Vzz more positive, but uneven p orbitals, which aren't counted, often outweigh it.", "Where the asymmetry is near 1, Vzz's sign and axis say little."]}, "run_times": {"this_property": ["r²SCAN+rVV10 single point with electric field gradients (152 atoms, 28 k-points, spin-polarised): 3.4 min on 16 vCPUs (AMD EPYC).", "r²SCAN+rVV10 single point (152 atoms, 28 k-points, spin-polarised): 5.9 min on 16 vCPUs (AMD EPYC).", "Together these used 2.5 vCPU-hours."]}}